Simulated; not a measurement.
{"formula": "CuPt2S4", "space_group": "P2/m", "property": "point defect", "of": {"defect": "P on S's site", "site": ["S", "4o", 0.2834, 0.2676, 0.2308]}, "method": {"name": "r²SCAN supercell at one k-point, searched from several starting structures in PBEsol, corrected for its size, and set against HSE06's band edges", "program": "VASP 6.6.1, with our DFT code for the band edges and the permittivity, and pydefect 0.10.1 for the correction", "known_error": "Twenty-four acceptors' levels were 0.26 eV from measured ones on average, and mostly too deep; formation energies were 0.5 eV off for Schottky and Frenkel pairs, nearly all in halides, and a like calculation of neutral oxygen vacancies was 0.8 eV off."}, "notes": ["This method can miss carriers that trap themselves on low-spin Co in its oxides, so it may miss one on Pt here, and a shallow level may in truth be deep.", "Only the nearest neighbours are listed, so longer bonds may be left out.", "The remaining notes are on the crystal's structure and ground state.", "r²SCAN puts Cu's and Ag's filled d levels too high, so such a compound's gap is typically 0.6 to 1.1 eV too narrow, and can close."], "caution": "Some of these results are doubtful; see the notes after them.", "values": {"host_band_gap_eV": 0.9, "stable_charges": [0, -1], "transition_levels": [{"charges": "0/-1", "above_valence_band_eV": 0.03, "below_conduction_band_eV": 0.87, "kind": "shallow acceptor"}], "formation_energy_with_fermi_level_at_valence_band_top_eV": {"0": 1.73, "-1": 1.76}, "formation_energy_with_fermi_level_in_mid_gap_eV": 1.31, "growth_for_these_energies": {"favours_the_defect": "most", "chemical_potentials_from_elements_at_0_K_eV": {"P": -1.01, "S": -0.26}, "in_equilibrium_with": ["solid PtS from the Materials Project", "solid CuPtPS₂ (structure by analogy)"]}}, "structure": {"cell": {"a": 6.23, "b": 6.931, "c": 6.417, "beta": 115.22}, "sites": [["Cu", "2m", 0.1612, 0, 0.3577], ["Pt", "1b", 0, 0.5, 0], ["Pt", "1h", 0.5, 0.5, 0.5], ["Pt", "2j", 0.5, 0.2484, 0], ["S", "2m", 0.2468, 0, 0.755], ["S", "2n", 0.2366, 0.5, 0.783], ["S", "4o", 0.2834, 0.2676, 0.2308]], "relaxed_in": "r²SCAN", "starting_structure": "a calculated one from the Materials Project"}, "ground_state": {"method": "r²SCAN", "program": "our DFT code", "energy_above_hull_meV_per_atom": 0, "magnetic_order": "none"}, "notes_on_the_results": {"notes": ["Charges from +1 to −1 were calculated, in a supercell of 56 atoms whose images lie 9.7 Å apart. There, at one mean-value k-point, away from Γ, VASP relaxed ten defect structures with PBEsol, and then, with r²SCAN, the best at each charge that the defect held. A relaxation stops, often at its first step in the second functional, once it is predicted to gain under 4 meV more in the first or 8 meV in the second, and that gain is counted. One that runs out of steps may have up to 50 meV left. The size correction (after Kumagai and Oba) uses a static permittivity of 14 to 25 by axis. Of three sites it is on the one that is lowest at a charge of −1, by 0.13 and 0.52 eV in PBEsol. Its other charges were started only there, and on another site its levels may differ.", "Aligned by the mean electrostatic potential, HSE06's valence-band top lies 0.53 eV below r²SCAN's, and its conduction-band bottom 0.11 eV above r²SCAN's, whose gap is 0.26 eV with the supercell's settings. These values leave out spin–orbit coupling, which widens the ground state's gap by 0.07 eV. Unless it is said below, a deep level stays put while those edges move, so its depth changes by that edge's shift.", "The level (0/−1) is shallow: no deeper state of its hole was found by a search that began in PBEsol, and a hydrogen-like model with a calculated band mass of 0.73 free-electron masses binds it by roughly 0.033 eV.", "At a charge of −1, it has 1 Cu at 2.25 Å and 3 Pt at 2.30 to 2.38 Å, where S had 1 Cu at 2.28 Å and 3 Pt at 2.33 to 2.39 Å.", "With the Fermi level at the valence-band top, the formation energy is 2.25 eV at a charge of +1. By these runs that charge is never stable, and in a larger cell the defect may not keep it."]}, "run_times": {"this_property": ["Our DFT code, r²SCAN single point (14 atoms, 40 k-points): 9 s on 4 vCPUs (AMD EPYC).", "Our DFT code, HSE06 single point with band energies (14 atoms, 72 k-points, bands at 6 k-points): 4.0 min on 16 vCPUs (AMD EPYC).", "Our DFT code, HSE06 single point (14 atoms, 72 k-points): 3.0 min on 16 vCPUs (AMD EPYC).", "Our DFT code, r²SCAN single point with band energies (14 atoms, 90 k-points, bands at 4 k-points): 18 s on 4 vCPUs (AMD EPYC).", "Our DFT code, r²SCAN DFPT Γ-point phonons, permittivity and Born charges with their ground state (14 atoms, 168 k-points, further k-points of its own for the field's response): 4.8 min on 16 vCPUs (AMD EPYC).", "pydefect, finite-size charge corrections, 10 runs: 2 to 3 s each on 4 vCPUs, summing to 21 s.", "Its runs, timed or not, include those on the perfect crystal, and any on an element, but not those behind its hull of competing phases."]}}